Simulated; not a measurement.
{"material": "amorphous SiO₂/largely crystalline HfO₂ with an oxide layer of 75% Al and 25% Po", "family": "dipole layers between amorphous silica and largely crystalline hafnia", "design": {"dopant": "Po", "codopant": "Al", "share": 75}, "added_cations_1e14_per_cm2": {"Al": 5.44, "Po": 1.81}, "method": "Learned potentials made this structure. NEP89 quenched the two films, and PET-MAD relaxed them, and then, with every mass set to 25 u, melted the middle of the stack at 5000 K, held it at 3200 K for 4.5 ps, cooled it to 1400 K in 9 ps and then to 100 K, and relaxed it. r²SCAN at 500 eV (PAW, Γ point, dipole correction) then relaxed it for up to 12 steps, towards 0.12 eV/Å. Atoms tagged 0 stayed where the potentials put them, and those tagged 2 moved as one body. The undoped stacks' and crystalline oxides' values were calculated beforehand in the DFT code, with the same PAW files. A threshold shift is the vacuum step of a blank, which is the same stack with a layer of HfO₂, less this stack's.", "check_against_measurements": "This method missed its check: for six elements, differences between mean shifts were 0.32 V off, where 0.25 was allowed and predicting no change gives 0.44. That supports a large change's direction, and not its size. The other quantities are unchecked. Measured with Al alone, in other stacks: +40 mV for each 10¹⁴/cm² (Suarez-Segovia et al., IEEE Electron Device Letters), and +0.12 V for 0.56 nm of its oxide (Zheng et al., IEEE Transactions on Electron Devices, 2022). No measured shift was compared for Po.", "limits": "There is no silicon channel, gate metal or fixed charge, and the layer was put at the interface by hand. The potentials have no explicit long-range electrostatics. PET-MAD's energies favour large dipoles more than r²SCAN's do, so it probably exaggerates differences between layers. The slab's free faces can set its gap. The melt's height is fixed by an assumed volume for each oxide, which the added thickness mostly repeats.", "note": "This is one small glass. Its step scatters from glass to glass by 0.6 to 1.2 V, depending on the layer, so only the mean of many is a prediction. A state's shares are as the DFT code divides it among the atoms, and another division would give other shares.", "zero_of_the_shifts": "The blank only adds HfO₂ to HfO₂, which should shift nothing, yet its vacuum step lies 0.26 ± 0.05 V from that of the stack with no layer, for an unknown cause. So the zero of these shifts is unsure by about that much, and those from the blank were mostly more negative than the measured ones.", "threshold_shift_of_all_cells_V": {"mean": -0.368, "standard_error": 0.079, "cells": 126, "mean_from_the_stack_with_no_layer": -0.106}, "r2SCAN": {"vacuum_step_hafnia_less_silica_eV": -1.606, "slab_gap_eV": 4.313, "highest_filled_state_shares": {"Si": 0.0, "O": 0.94, "Hf": 0.03, "Al": 0.02, "Po": 0.01}, "lowest_empty_state_shares": {"Si": 0.01, "O": 0.42, "Hf": 0.5, "Al": 0.01, "Po": 0.06}, "threshold_shift_V": -0.189, "largest_force_left_eV_per_angstrom": 0.088, "dopants": {"Al": {"effective_coordination_number": 4.06, "oxygen_bond_angstrom": 1.776, "share_of_its_oxygens_on_Si": 0.19, "share_of_its_oxygens_on_Hf": 0.71}, "Po": {"effective_coordination_number": 4.16, "oxygen_bond_angstrom": 2.138, "share_of_its_oxygens_on_Si": 0.56, "share_of_its_oxygens_on_Hf": 0.44}}, "Si_O_Si_bridges": 44, "oxygens_on_one_Si": 8, "O_O_bonds": 0}, "structure_from_the_learned_potentials": {"cell_angstrom": [10.5, 10.5, 29.0], "elements": "Si O O Si O O Si O O O O O O O O O O O Si Si O Si O O O O Si Si O O Si O O Si Si O Si O Si Si O O O O Si Si O O O O O O O Si Si O O O Si Si Si O O Si O O O Si O O O Si O O O O Hf O O O O Hf O O O O Hf O O O O O O Hf O Hf O O Hf O O O O Hf Hf Hf Hf Hf O Hf Hf Hf Hf O Hf Hf Hf O Hf O O O O Hf O Hf O O O O O O O O O O Hf O O Hf O Hf O O O O O Al O Al O O Al Al O O Po O Po O O O Al O Al", "tags": "001001101000110110010000100110111011001001111000011011011100100101110101111211211112112222121222212212221121211121221122111221112212122211222112111111111111111111111", "positions_angstrom": [[9.808, 4.388, 6.164], [6.827, 3.411, 7.957], [9.55, 6.793, 12.285], [0.954, 9.727, 6.611], [6.502, 7.398, 5.615], [4.834, 7.088, 10.194], [3.004, 4.545, 9.43], [2.878, 5.903, 8.519], [8.642, 7.71, 9.918], [0.759, 0.532, 5.625], [5.803, 4.938, 6.167], [9.678, 7.114, 7.619], [5.144, 5.803, 12.939], [4.717, 1.61, 11.545], [9.866, 4.404, 7.778], [3.11, 8.436, 9.344], [9.714, 1.261, 12.165], [4.779, 7.23, 7.452], [6.358, 0.833, 6.599], [8.694, 0.355, 11.297], [8.28, 4.0, 5.769], [10.03, 7.358, 6.056], [0.396, 3.266, 5.671], [7.738, 0.859, 7.498], [6.353, 3.504, 10.667], [0.888, 8.255, 5.93], [6.811, 3.658, 6.361], [9.537, 8.052, 11.235], [5.105, 9.729, 10.507], [4.859, 0.7, 7.315], [10.298, 4.163, 9.336], [3.767, 3.692, 13.353], [6.422, 2.644, 13.256], [3.263, 0.778, 7.749], [5.797, 3.139, 9.165], [3.512, 4.755, 10.946], [3.914, 7.117, 8.795], [10.159, 9.804, 7.633], [6.266, 2.246, 11.756], [6.037, 6.415, 6.81], [4.265, 3.652, 8.776], [2.476, 6.062, 12.912], [5.82, 1.518, 9.316], [1.446, 4.111, 9.39], [3.731, 5.112, 12.517], [0.844, 1.93, 6.476], [7.196, 6.24, 7.969], [6.655, 10.052, 5.618], [10.175, 5.834, 5.489], [1.519, 2.496, 11.939], [9.415, 5.184, 10.314], [2.39, 1.992, 7.039], [0.653, 8.347, 11.138], [4.7, 0.743, 10.165], [7.415, 8.677, 6.012], [8.794, 9.345, 11.877], [10.0, 2.788, 10.159], [3.288, 0.866, 9.374], [9.21, 0.554, 8.145], [8.287, 7.394, 8.387], [10.418, 2.64, 11.73], [6.299, 2.237, 5.754], [8.869, 8.301, 5.368], [4.089, 8.49, 10.67], [10.222, 1.77, 7.675], [7.652, 5.244, 12.787], [7.241, 0.996, 11.464], [6.483, 5.621, 13.901], [7.6, 8.695, 7.654], [9.051, 0.303, 9.718], [2.43, 9.941, 7.279], [9.067, 5.259, 11.974], [2.461, 4.147, 16.251], [7.641, 7.963, 17.624], [6.35, 7.886, 19.834], [6.239, 9.03, 23.621], [6.377, 4.062, 18.147], [6.262, 5.308, 19.949], [2.741, 9.033, 23.623], [9.76, 2.752, 19.491], [8.185, 5.142, 18.132], [0.592, 0.257, 15.407], [1.611, 2.049, 14.902], [4.485, 6.628, 21.618], [7.77, 2.559, 17.61], [10.327, 0.857, 17.634], [4.484, 2.63, 23.195], [9.737, 6.591, 23.58], [0.987, 9.352, 21.81], [2.737, 3.778, 23.632], [5.26, 8.645, 16.624], [6.235, 1.337, 23.566], [6.289, 2.72, 19.704], [2.738, 10.467, 22.089], [0.98, 1.382, 21.61], [6.239, 10.468, 22.093], [4.483, 1.377, 21.609], [4.697, 3.018, 17.786], [9.738, 10.472, 22.096], [9.739, 9.035, 23.627], [9.746, 5.471, 20.047], [4.488, 9.35, 21.804], [7.988, 1.381, 21.613], [4.489, 7.884, 23.199], [9.396, 9.436, 18.034], [7.93, 1.538, 19.478], [0.985, 2.63, 23.2], [6.048, 9.346, 18.458], [6.232, 3.778, 23.622], [0.987, 6.687, 19.459], [7.992, 6.698, 19.436], [0.91, 1.373, 19.451], [7.99, 7.884, 23.2], [6.152, 0.236, 20.006], [6.236, 5.218, 22.099], [2.736, 5.219, 22.105], [4.649, 6.618, 19.49], [9.907, 3.976, 12.525], [0.988, 7.886, 23.205], [9.735, 1.339, 23.57], [2.444, 2.418, 18.713], [2.657, 0.318, 20.016], [9.407, 1.199, 15.251], [9.737, 5.221, 22.106], [7.991, 6.63, 21.618], [3.295, 9.183, 17.138], [2.226, 0.36, 16.739], [9.702, 7.895, 19.292], [7.988, 4.104, 21.812], [7.991, 9.353, 21.807], [2.806, 5.823, 19.917], [2.738, 6.591, 23.576], [10.259, 8.994, 16.243], [2.733, 1.336, 23.56], [0.986, 4.105, 21.818], [6.24, 6.588, 23.57], [3.055, 2.387, 16.646], [0.715, 5.302, 18.123], [4.483, 4.101, 21.807], [7.986, 2.632, 23.2], [9.735, 3.781, 23.632], [4.375, 1.59, 19.422], [9.704, 0.079, 19.925], [0.983, 6.632, 21.622], [5.561, 6.026, 17.631], [1.423, 10.25, 13.605], [3.382, 8.667, 12.116], [0.884, 4.781, 16.391], [6.799, 6.894, 14.84], [9.227, 2.112, 16.682], [4.568, 0.287, 17.943], [0.486, 6.223, 15.557], [9.748, 4.309, 18.544], [0.981, 7.682, 16.244], [1.595, 7.969, 17.939], [4.059, 8.378, 18.872], [1.663, 7.975, 12.989], [2.416, 8.388, 15.498], [2.724, 1.54, 13.293], [4.344, 1.914, 15.168], [6.107, 4.488, 15.043], [10.124, 3.592, 16.836], [6.341, 7.227, 16.47], [7.733, 0.004, 18.076], [5.217, 3.173, 14.355]]}, "structure_after_r2SCAN": {"cell_angstrom": [10.5, 10.5, 29.0], "elements": "Si O O Si O O Si O O O O O O O O O O O Si Si O Si O O O O Si Si O O Si O O Si Si O Si O Si Si O O O O Si Si O O O O O O O Si Si O O O Si Si Si O O Si O O O Si O O O Si O O O O Hf O O O O Hf O O O O Hf O O O O O O Hf O Hf O O Hf O O O O Hf Hf Hf Hf Hf O Hf Hf Hf Hf O Hf Hf Hf O Hf O O O O Hf O Hf O O O O O O O O O O Hf O O Hf O Hf O O O O O Al O Al O O Al Al O O Po O Po O O O Al O Al", "tags": "001001101000110110010000100110111011001001111000011011011100100101110101111211211112112222121222212212221121211121221122111221112212122211222112111111111111111111111", "positions_angstrom": [[9.808, 4.388, 6.164], [6.827, 3.411, 7.957], [9.504, 6.82, 12.275], [0.954, 9.727, 6.611], [6.502, 7.398, 5.615], [4.832, 7.094, 10.195], [2.983, 4.533, 9.397], [2.878, 5.903, 8.519], [8.592, 7.723, 9.92], [0.759, 0.532, 5.625], [5.803, 4.938, 6.167], [9.678, 7.114, 7.619], [5.073, 5.843, 12.87], [4.708, 1.602, 11.542], [9.866, 4.404, 7.778], [3.111, 8.442, 9.33], [9.737, 1.279, 12.127], [4.779, 7.23, 7.452], [6.358, 0.833, 6.599], [8.684, 0.374, 11.293], [8.28, 4.0, 5.769], [10.03, 7.358, 6.056], [0.396, 3.266, 5.671], [7.738, 0.859, 7.498], [6.334, 3.52, 10.666], [0.888, 8.255, 5.93], [6.811, 3.658, 6.361], [9.503, 8.076, 11.219], [5.126, 9.732, 10.479], [4.859, 0.7, 7.315], [10.283, 4.19, 9.323], [3.697, 3.751, 13.277], [6.347, 2.707, 13.256], [3.263, 0.778, 7.749], [5.793, 3.149, 9.161], [3.479, 4.764, 10.902], [3.914, 7.117, 8.795], [10.159, 9.804, 7.633], [6.245, 2.273, 11.761], [6.037, 6.415, 6.81], [4.265, 3.652, 8.776], [2.41, 6.139, 12.792], [5.83, 1.528, 9.317], [1.426, 4.095, 9.352], [3.651, 5.168, 12.455], [0.844, 1.93, 6.476], [7.196, 6.24, 7.969], [6.655, 10.052, 5.618], [10.175, 5.834, 5.489], [1.487, 2.583, 11.794], [9.415, 5.227, 10.299], [2.39, 1.992, 7.039], [0.597, 8.369, 11.087], [4.713, 0.743, 10.152], [7.415, 8.677, 6.012], [8.764, 9.369, 11.883], [9.918, 2.822, 10.121], [3.293, 0.866, 9.376], [9.21, 0.554, 8.145], [8.287, 7.394, 8.387], [10.379, 2.683, 11.676], [6.299, 2.237, 5.754], [8.869, 8.301, 5.368], [4.093, 8.504, 10.654], [10.222, 1.77, 7.675], [7.594, 5.269, 12.747], [7.246, 1.044, 11.497], [6.407, 5.688, 13.819], [7.6, 8.695, 7.654], [9.029, 0.306, 9.717], [2.43, 9.941, 7.279], [9.023, 5.294, 11.948], [2.214, 4.414, 15.921], [7.413, 8.262, 17.331], [6.099, 8.177, 19.519], [5.982, 9.342, 23.284], [6.123, 4.364, 17.721], [6.005, 5.605, 19.601], [2.484, 9.345, 23.286], [9.515, 3.052, 19.118], [7.935, 5.436, 17.786], [0.308, 0.526, 15.122], [1.414, 2.256, 14.626], [4.228, 6.939, 21.282], [7.521, 2.848, 17.248], [10.059, 1.153, 17.264], [4.227, 2.942, 22.858], [9.48, 6.903, 23.243], [0.73, 9.664, 21.473], [2.48, 4.09, 23.296], [5.048, 8.952, 16.311], [5.978, 1.649, 23.229], [6.054, 3.036, 19.325], [2.481, 10.779, 21.753], [0.722, 1.694, 21.273], [5.982, 10.78, 21.756], [4.226, 1.689, 21.272], [4.422, 3.31, 17.462], [9.482, 10.783, 21.759], [9.482, 9.347, 23.291], [9.5, 5.75, 19.699], [4.231, 9.662, 21.467], [7.731, 1.693, 21.277], [4.232, 8.196, 22.863], [9.142, 9.715, 17.727], [7.68, 1.861, 19.132], [0.728, 2.941, 22.863], [5.81, 9.648, 18.166], [5.975, 4.09, 23.286], [0.724, 6.974, 19.144], [7.737, 6.976, 19.115], [0.661, 1.651, 19.122], [7.733, 8.196, 22.863], [5.897, 0.559, 19.676], [5.978, 5.53, 21.762], [2.479, 5.531, 21.768], [4.394, 6.897, 19.167], [9.843, 3.994, 12.502], [0.731, 8.198, 22.868], [9.478, 1.651, 23.234], [2.163, 2.734, 18.39], [2.4, 0.619, 19.674], [9.133, 1.47, 14.905], [9.48, 5.533, 21.769], [7.734, 6.942, 21.281], [3.077, 9.47, 16.871], [1.934, 0.592, 16.489], [9.446, 8.185, 18.99], [7.731, 4.416, 21.476], [7.734, 9.664, 21.47], [2.543, 6.105, 19.582], [2.481, 6.902, 23.239], [10.049, 9.242, 15.948], [2.476, 1.648, 23.224], [0.73, 4.417, 21.481], [5.984, 6.9, 23.234], [2.756, 2.648, 16.379], [0.432, 5.651, 17.73], [4.226, 4.413, 21.471], [7.728, 2.944, 22.863], [9.478, 4.093, 23.295], [4.152, 1.902, 19.1], [9.464, 0.375, 19.58], [0.726, 6.944, 21.285], [5.299, 6.343, 17.301], [1.316, 10.358, 13.454], [3.36, 8.72, 12.076], [0.641, 5.069, 16.021], [6.691, 7.025, 14.658], [8.969, 2.411, 16.323], [4.318, 0.578, 17.646], [0.328, 6.53, 15.164], [9.5, 4.612, 18.179], [0.77, 7.935, 16.007], [1.351, 8.281, 17.681], [3.827, 8.671, 18.576], [1.63, 8.055, 12.936], [2.27, 8.53, 15.264], [2.642, 1.61, 13.159], [4.142, 1.992, 15.027], [6.003, 4.58, 15.021], [9.87, 3.894, 16.463], [6.122, 7.534, 16.196], [7.491, 0.298, 17.767], [5.109, 3.245, 14.304]]}, "run_times": ["melt and quench of 2 cells with the learned potential PET-MAD, 64 runs (165 atoms): 3,810 to 7,407 s each on 4 vCPUs (AMD EPYC).", "r²SCAN relaxation, 127 runs (165 atoms): 298 to 1,766 s each on 16 vCPUs (AMD EPYC, Intel Xeon).", "HSE06 single point, 4 runs (165 atoms): 636 to 881 s each on 16 vCPUs (AMD EPYC, Intel Xeon)."]}